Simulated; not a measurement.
{"formula": "YAl3N4", "space_group": "Cm", "property": "a dopant's or impurity's charge states, levels and formation energy", "of": {"defect": "Nb on Al's site", "site": ["Al", "2a", 0.7508, 0, 0.414]}, "series": ["Guests on Al's site in YAl3N4 (Cm)", "Nb on Al's site in different crystals"], "results": {"r²SCAN": {"method": {"name": "r²SCAN supercell at one k-point, searched from several starting structures in PBEsol, corrected for its size, and set against HSE06's band edges, with the energies of the states that are stable or nearly so from a larger supercell of 144 atoms", "program": "VASP 6.6.1 for the supercells and the alignment of the band edges, and our DFT code for the host's permittivities, gap in HSE06 and competing phases, with our own scripts for the search, the relaxations and the size correction", "known_error": "As it's run here, against 33 measured levels of 4d and 5d metals on a site (21 in Si or Ge), this method was 0.18 eV off on average, or 14% of the gap (35% at worst), and mostly too high, where guessing mid-gap is 26% off. Any that it didn't find in the gap (5) count as at its edge. That passed our mark. The tests of the method as it's run here weren't blind: the calculation, and our rules for which values count, were refined after results on those cases had been seen, though nothing was fitted to them. Formation energies were checked only for 8 interstitial 3d metals in Si, and were 0.43 eV (16%) from measured ones on average, and mostly too low.", "formation_energies": "They are VASP's, all lowered by 0.04 eV, which is our DFT code's difference from it on single points at a charge of +2, each with its own elements. That is because VASP's PAW files here are lighter."}, "values": {"host_band_gap_in_HSE06_eV": 3.71, "stable_charges": [2, 1, 0], "transition_levels": [{"charges": "+2/+1", "above_valence_band_eV": 2.52, "below_conduction_band_eV": 1.19}, {"charges": "+1/0", "above_valence_band_eV": 2.89, "below_conduction_band_eV": 0.82}], "formation_energy_with_fermi_level_at_valence_band_top_eV": {"+2": -3.76, "+1": -1.25, "0": 1.64, "-1": 5.46, "-2": 9.8}, "formation_energy_with_fermi_level_in_mid_gap_eV": -0.05, "growth_for_these_energies": {"favours_the_defect": "most", "chemical_potentials_from_elements_at_0_K_eV": {"Nb": -1.64, "Al": -2.23}, "in_equilibrium_with": ["the phases into which the crystal would decompose, in its place", "solid AlN from the Materials Project", "solid YNbN₂ from our own calculations", "solid YN from the Materials Project"]}, "unpaired_electrons": {"+2": 0, "+1": 1, "0": 2}}, "bader_charges": {"method": "Bader's partition of r²SCAN's density in our DFT code, on VASP's structures and spins, in units of e. They are usually much smaller than formal charges.", "by_the_cell's_charge": {"+2": {"guest": 2.37, "atom_that_it_replaces": 2.48, "nearest_neighbours": [{"element": "N", "count": 4, "mean_charge": -2.0, "in_the_perfect_crystal": -2.36}]}, "+1": {"guest": 2.06, "atom_that_it_replaces": 2.48, "nearest_neighbours": [{"element": "N", "count": 4, "mean_charge": -2.08, "in_the_perfect_crystal": -2.36}]}, "0": {"guest": 1.72, "atom_that_it_replaces": 2.48, "nearest_neighbours": [{"element": "N", "count": 4, "mean_charge": -2.15, "in_the_perfect_crystal": -2.36}]}}}, "second_code": {"method": "Our DFT code repeated the stable states in r²SCAN as single points on VASP's structures and spins, with its own PAW files and its own energies of the elements. It then searched each for a lower electronic state, with the spin free and the atoms held. The structures, the band edges, any change in a larger supercell and any hydrogen-like estimate are taken from the first calculation, so those aren't checked.", "levels_above_valence_band": {"(+2/+1)": {"VASP_eV": 2.52, "dft_eV": 2.54, "difference_as_percent_of_the_gap": 0.5}, "(+1/0)": {"VASP_eV": 2.89, "dft_eV": 2.9, "difference_as_percent_of_the_gap": 0.4}}, "formation_energy_from_the_elements_in_mid_gap": {"VASP_eV": 0.57, "dft_eV": 0.53, "difference_as_percent": -7.1}, "search_by_charge": {"+2": "It found no state more than 0.05 eV lower.", "+1": "It found no state more than 0.05 eV lower.", "0": "It found no state more than 0.05 eV lower."}}, "g0w0": {"method": "Our DFT code ran G₀W₀ from r²SCAN, without spin–orbit coupling, on the host's own cell, with a k-mesh of 4×3×4, and on the defect's closed shells, with the supercell's 72 sites and one k-point. A closed shell's quasiparticle gives the level with the atoms held, and our own code corrects that for the cell's size, taking its charge as a point. VASP's energy of the relaxation that follows is added where an electron leaves, and subtracted where one arrives. A level that takes several electrons at once is the mean of its steps. These levels weren't converged in the cell's size or checked against measurements, and a d or f level can depend strongly on the functional from which G₀W₀ starts.", "host's_gap_eV": 4.09, "levels": {"(+2/+1)": {"r²SCAN's_level_as_percent_of_HSE06's_gap": 68, "G₀W₀'s_level_above_its_valence_band_eV": 2.54, "as_percent_of_its_gap": 62, "steps": [{"from_charge": 2, "to_charge": 1, "G₀W₀'s_level_with_the_atoms_held_eV": 3.17, "r²SCAN's_relaxation_energy_eV": 0.65, "change_in_a_larger_supercell_eV": 0.02}]}}}}, "HSE06": {"method": {"name": "HSE06 supercell at one k-point, with the atoms relaxed from where r²SCAN left them after a search in PBEsol, and corrected for its size, with r²SCAN's changes of energy in a larger supercell of 144 atoms", "program": "Our DFT code, after the semilocal runs in VASP 6.6.1, with our own scripts for the search, the relaxations and the size correction", "known_error": "As it's run here, against 33 measured levels of 4d and 5d metals on a site (21 in Si or Ge), this method was 0.12 eV off on average, or 10% of the gap (32% at worst), and mostly too high, where guessing mid-gap is 26% off. Any that it didn't find in the gap (6) count as at its edge. That passed our mark. The tests of the method as it's run here weren't blind: the calculation, and our rules for which values count, were refined after results on those cases had been seen, though nothing was fitted to them."}, "values": {"host_band_gap_eV": 3.73, "stable_charges": [2, 1, 0], "transition_levels": [{"charges": "+2/+1", "above_valence_band_eV": 2.43, "below_conduction_band_eV": 1.3}, {"charges": "+1/0", "above_valence_band_eV": 2.87, "below_conduction_band_eV": 0.86}], "capture_of_a_carrier": {"charge_before": 1, "captures": "hole", "zero_phonon_line_eV": 2.43, "relaxation_energy_eV": 0.79, "mean_phonon_energy_meV": 77, "huang_rhys_factor": 10.3, "classical_barrier_to_nonradiative_capture_eV": 0.84, "emission_peak_if_radiative_eV": 1.63, "emission_width_at_300_K_eV": 0.61}}}, "DD-RSH-CAM": {"method": {"name": "DD-RSH-CAM supercell at one k-point, with the atoms relaxed from where r²SCAN left them after a search in PBEsol, and corrected for its size, with r²SCAN's changes of energy in a larger supercell of 144 atoms", "program": "Our DFT code, after the semilocal runs in VASP 6.6.1, with our own scripts for the search, the relaxations and the size correction", "known_error": "As it's run here, against 31 measured levels of 4d and 5d metals on a site (21 in Si or Ge), this method was 0.17 eV off on average, or 13% of the gap (32% at worst), and mostly too high, where guessing mid-gap is 25% off. Any that it didn't find in the gap (6) count as at its edge. That passed our mark. It gave no value for 2 more. The tests of the method as it's run here weren't blind: the calculation, and our rules for which values count, were refined after results on those cases had been seen, though nothing was fitted to them."}, "values": {"host_band_gap_eV": 4.26, "stable_charges": [2, 1, 0], "transition_levels": [{"charges": "+2/+1", "above_valence_band_eV": 2.85, "below_conduction_band_eV": 1.41}, {"charges": "+1/0", "above_valence_band_eV": 3.3, "below_conduction_band_eV": 0.96}], "capture_of_a_carrier": {"charge_before": 1, "captures": "hole", "zero_phonon_line_eV": 2.85, "relaxation_energy_eV": 0.85, "mean_phonon_energy_meV": 78, "huang_rhys_factor": 11.0, "classical_barrier_to_nonradiative_capture_eV": 1.17, "emission_peak_if_radiative_eV": 2.0, "emission_width_at_300_K_eV": 0.64}}}}, "formation_energy_from_the_elements_in_mid_gap": {"about": "The guest comes from its element at 0 K, and any atom that it replaces returns to its own, so no compound limits their chemical potentials. The Fermi level is in the middle of HSE06's gap, and each method has its own lowest charge there. The elements have r²SCAN's structures and magnetic orders in each method, but for weak moments and moves worth under 0.05 eV, and any change that r²SCAN found in a larger supercell is added in each. Unless it's noted otherwise, the r²SCAN and rev-vdW-DF2 values are VASP's, shifted by our DFT code's difference from it on single points in r²SCAN. The HSE06 value comes from the same code and supercells as its levels, with no dispersion forces. The rev-vdW-DF2 value comes from single points in VASP on r²SCAN's structures and spins, at each charge within 0.5 eV of the lowest in r²SCAN. HSE06's and rev-vdW-DF2's formation energies haven't been checked against measurements. HSE06's value rests on elemental Nb, and a hybrid is poorly suited to a metal with partly filled d bands.", "r²SCAN": {"program": "VASP, shifted towards our DFT code", "charge": 2, "energy_eV": 0.53}, "HSE06": {"program": "our DFT code", "charge": 2, "energy_eV": 0.57, "by_charge_with_fermi_level_at_valence_band_top_eV": {"+2": -3.16, "+1": -0.73, "0": 2.14}}, "rev-vdW-DF2": {"program": "VASP, shifted towards our DFT code", "charge": 2, "energy_eV": 0.83}, "agreement": {"on_the_sign": "they agree", "spread_eV": 0.3, "spread_as_percent_of_the_mean_size": 47}}, "explaining_quantities": {"about": "These are for the first supercell, and the charges that came out stable, except those whose energy is only an estimate. Each functional relaxes from the last one's structure, and stops once it's predicted to gain under 8 meV more (16 in r²SCAN, after its first step), so distances may be a few hundredths of an Å off its own minimum, or still the last one's. One k-point can split bonds that should be equal, by as much as 6% for a soft centre in a narrow gap, and so a splitting of that size doesn't show a real distortion. A guest's move off its site may be false too. Orbitals are Kohn–Sham ones at the supercell's one k-point, which misses the band edges, and count from that functional's own valence-band top with no correction for the cell's charge, so they aren't transition levels. The nearest atoms needn't all be bonded.", "host_band_edges_on_r²SCAN's_structure_with_the_mean_potentials_aligned": {"r²SCAN": {"valence_band_top_eV": 0.0, "conduction_band_bottom_eV": 2.99}, "HSE06": {"valence_band_top_eV": -0.67, "conduction_band_bottom_eV": 3.04}}, "host_static_permittivity_in_r²SCAN_principal_values": [9.7, 9.8, 11.6], "r²SCAN": {"moments_and_shares": "within VASP's atomic spheres", "nearest_atoms_of_the_replaced_atom_Å": {"N": [1.86, 1.95, 2.0, 2.0]}, "by_charge": {"+2": {"nearest_atoms_Å": {"N": [1.9, 1.99, 2.02, 2.02]}, "guest_off_its_site_Å": 0.15, "largest_move_of_a_host_atom_Å": 0.14, "the_cell's_moment_μB": 0, "highest_filled_orbital": {"eV": -0.13, "percent_on_the_guest": 0}, "lowest_empty_orbital": {"eV": 2.63, "percent_on_the_guest": 61}}, "+1": {"nearest_atoms_Å": {"N": [2.01, 2.04, 2.04, 2.13]}, "guest_off_its_site_Å": 0.24, "largest_move_of_a_host_atom_Å": 0.14, "the_cell's_moment_μB": 1, "moment_on_the_guest_μB": 0.59, "highest_filled_orbital": {"eV": 1.92, "percent_on_the_guest": 62}, "lowest_empty_orbital": {"eV": 2.64, "percent_on_the_guest": 69}}, "0": {"nearest_atoms_Å": {"N": [2.07, 2.13, 2.13, 2.16]}, "guest_off_its_site_Å": 0.27, "largest_move_of_a_host_atom_Å": 0.21, "the_cell's_moment_μB": 2, "moment_on_the_guest_μB": 1.14, "highest_filled_orbital": {"eV": 2.11, "percent_on_the_guest": 65}, "lowest_empty_orbital": {"eV": 3.41, "percent_on_the_guest": 47}}}}, "HSE06": {"moments_and_shares": "Hirshfeld's and Voronoi's, in our DFT code", "nearest_atoms_of_the_replaced_atom_Å": {"N": [1.86, 1.95, 2.0, 2.0]}, "by_charge": {"+2": {"nearest_atoms_Å": {"N": [1.89, 1.97, 2.0, 2.0]}, "guest_off_its_site_Å": 0.15, "largest_move_of_a_host_atom_Å": 0.13, "the_cell's_moment_μB": 0, "highest_filled_orbital": {"eV": -0.13, "percent_on_the_guest": 0}, "lowest_empty_orbital": {"eV": 3.64, "percent_on_the_guest": 42}}, "+1": {"nearest_atoms_Å": {"N": [1.99, 2.02, 2.02, 2.11]}, "guest_off_its_site_Å": 0.24, "largest_move_of_a_host_atom_Å": 0.12, "the_cell's_moment_μB": 1, "moment_on_the_guest_μB": 0.64, "highest_filled_orbital": {"eV": 2.12, "percent_on_the_guest": 49}, "lowest_empty_orbital": {"eV": 3.74, "percent_on_the_guest": 48}}, "0": {"nearest_atoms_Å": {"N": [2.07, 2.1, 2.11, 2.14]}, "guest_off_its_site_Å": 0.27, "largest_move_of_a_host_atom_Å": 0.19, "the_cell's_moment_μB": 2, "moment_on_the_guest_μB": 1.26, "highest_filled_orbital": {"eV": 2.39, "percent_on_the_guest": 53}, "lowest_empty_orbital": {"eV": 4.33, "percent_on_the_guest": 26}}}}, "DD-RSH-CAM": {"moments_and_shares": "Hirshfeld's and Voronoi's, in our DFT code", "nearest_atoms_of_the_replaced_atom_Å": {"N": [1.86, 1.95, 2.0, 2.0]}, "by_charge": {"+2": {"nearest_atoms_Å": {"N": [1.88, 1.96, 1.99, 2.0]}, "guest_off_its_site_Å": 0.14, "largest_move_of_a_host_atom_Å": 0.12, "the_cell's_moment_μB": 0, "highest_filled_orbital": {"eV": -0.13, "percent_on_the_guest": 0}, "lowest_empty_orbital": {"eV": 4.43, "percent_on_the_guest": 39}}, "+1": {"nearest_atoms_Å": {"N": [2.0, 2.01, 2.01, 2.11]}, "guest_off_its_site_Å": 0.24, "largest_move_of_a_host_atom_Å": 0.12, "the_cell's_moment_μB": 1, "moment_on_the_guest_μB": 0.66, "highest_filled_orbital": {"eV": 2.12, "percent_on_the_guest": 50}, "lowest_empty_orbital": {"eV": 4.55, "percent_on_the_guest": 46}}, "0": {"nearest_atoms_Å": {"N": [2.09, 2.11, 2.12, 2.15]}, "guest_off_its_site_Å": 0.26, "largest_move_of_a_host_atom_Å": 0.2, "the_cell's_moment_μB": 2, "moment_on_the_guest_μB": 1.33, "highest_filled_orbital": {"eV": 2.33, "percent_on_the_guest": 55}, "lowest_empty_orbital": {"eV": 5.04, "percent_on_the_guest": 15}}}}}, "structure": {"host": {"relaxed_in": "r²SCAN", "relaxed_by": "our DFT code", "cell": {"a": 11.845, "b": 3.271, "c": 5.736, "beta": 118.34}, "sites": [["Y", "2a", 0, 0, 0], ["Al", "2a", 0.2359, 0, 0.8852], ["Al", "2a", 0.4979, 0, 0.4855], ["Al", "2a", 0.7508, 0, 0.414], ["N", "2a", 0.053, 0, 0.6809], ["N", "2a", 0.3036, 0, 0.2896], ["N", "2a", 0.5731, 0, 0.2669], ["N", "2a", 0.7878, 0, 0.784]], "starting_structure": "an ordered model of a disordered alloy, made by putting other elements into a structure from the Materials Project or the Crystallography Open Database and relaxing it with the learned potential PET-OMat"}, "defect_in_r²SCAN": {"supercell_vectors_Å": [[0.0, -9.812, 0.0], [9.133, 0.0, 5.029], [-8.634, -4.906, 5.067]], "the_16_nearest_atoms_from_the_guest_by_charge_Å": {"+2": [["N", -1.75, 0.0, -0.73], ["N", -0.68, -0.01, 1.87], ["N", 0.86, 1.69, -0.71], ["N", 0.85, -1.69, -0.71], ["N", 2.63, -0.01, 1.25], ["Al", 2.68, 1.67, 0.32], ["Al", 2.69, -1.68, 0.32], ["Y", 1.27, -0.01, 3.01], ["Al", -1.61, 1.68, 2.36], ["Al", -1.61, -1.69, 2.36], ["Al", -0.16, 3.32, -0.06], ["Al", -0.16, -3.33, -0.06], ["Y", -2.02, -1.64, -2.17], ["Y", -2.02, 1.63, -2.17], ["Al", -3.37, 0.0, 0.33], ["Al", 1.13, 1.64, -2.82]], "+1": [["N", -1.89, 0.0, -0.66], ["N", 0.79, -1.75, -0.68], ["N", 0.79, 1.76, -0.68], ["N", -0.87, 0.0, 1.94], ["N", 2.57, 0.0, 1.28], ["Al", 2.59, 1.68, 0.36], ["Al", 2.59, -1.67, 0.37], ["Y", 1.11, 0.0, 2.97], ["Al", -0.26, -3.32, -0.02], ["Al", -0.26, 3.33, -0.02], ["Y", -2.1, 1.61, -2.09], ["Y", -2.1, -1.62, -2.1], ["Al", 1.03, -1.66, -2.77], ["Al", 1.03, 1.66, -2.77], ["Al", -1.73, -1.66, 2.4], ["Al", -1.73, 1.66, 2.4]], "0": [["N", -1.93, 0.0, -0.75], ["N", 0.82, 1.78, -0.82], ["N", 0.82, -1.79, -0.81], ["N", -0.96, 0.0, 1.93], ["N", 2.57, -0.01, 1.18], ["Y", 1.07, 0.0, 2.85], ["Al", 2.53, 1.68, 0.26], ["Al", 2.53, -1.69, 0.26], ["Al", -0.24, 3.31, -0.11], ["Al", -0.24, -3.31, -0.11], ["Al", -1.75, 1.65, 2.34], ["Al", -1.75, -1.66, 2.34], ["Y", -2.08, 1.6, -2.16], ["Y", -2.09, -1.61, -2.16], ["Al", 1.02, 1.66, -2.83], ["Al", 1.02, -1.66, -2.83]]}}}, "notes": {"on all the methods": ["Charges from +2 to −4 were calculated, in a supercell of 72 atoms whose images lie 9.8 Å apart. There, at one mean-value k-point, away from Γ, VASP relaxed 143 defect structures with PBEsol, and then, with r²SCAN, the best at each charge that the defect held. A relaxation stops, often at its first step in the second functional, once it is predicted to gain under 4 meV more in the first or 8 meV in the second (16 after its first step), and that gain is counted. One that runs out of steps may have up to 50 meV left. The size correction (after Kumagai and Oba) uses a static permittivity of 9.7 to 11.6 by axis. Of the structures in PBEsol, 16 began from random distortions on the reported site, at charges of +2, +1, 0 and −1. Where PBEsol left other forms near the best there, the lowest few were relaxed in r²SCAN too. Last, one in PBEsol began from the best structure of a nearby charge, which led to a lower state at a charge of −2. That stage, with its finds carried to nearby charges, lowered the first supercell's own state by 0.08 eV at −2. Each of three sites of Al had its own search through the charges. The numbers here are for the site Al3, on which the defect costs least in r²SCAN, to within 0.05 eV, at a charge of 0.", "The levels on the other sites are only for information, and are from r²SCAN's energies in the first supercell, counted from HSE06's valence-band top. On Al2 it costs 0.25 eV more in mid-gap, and has (+2/+1) at 2.38 eV; (+1/0) at 3.08 eV; (0/−1) at 3.70 eV. On Al1 it costs 0.32 eV more in mid-gap, and has (+2/+1) at 2.31 eV; (+1/0) at 3.09 eV; (0/−1) at 3.42 eV.", "Only the nearest neighbours are listed, so longer bonds may be left out.", "An element's sites are numbered in the order in which the structure lists them.", "Every value leaves out spin–orbit coupling, which in r²SCAN hardly changes the host's gap.", "The host was relaxed with its symmetry kept. On a coarser k-mesh that both codes took, VASP's gap with the supercell's PAW files differs from our DFT code's in HSE06 by −0.021 eV (−0.6%), and in DD-RSH-CAM by −0.032 eV (−0.8%).", "DD-RSH-CAM's share of exact exchange comes from the electronic permittivity in r²SCAN, and wasn't made self-consistent. Fitted to the screening in the random-phase approximation on r²SCAN's bands, its inverse range is 1.39 Å⁻¹.", "The search can still miss a lower structure. In 91 settled defects of a random sample, twelve further random starting structures at each charge that they held lowered the least energy at some Fermi level by over 0.1 eV in 11, in r²SCAN's first supercell. The median of those falls was 0.4 eV (17% of the gap), and the largest 1.9 eV. Counting unstable charges too, 27 of 424 states fell by over 0.1 eV. This record's values include no such further random structures.", "At a charge of −2, the search's last stage replaced its earlier state, for a gain of under 0.5 eV. That earlier state could still be the lower in a larger supercell or a hybrid.", "To scale any error here, 0.1 eV is 2.7% of this crystal's gap in HSE06. The tests and other runs of ours that the methods' notes cite mostly used earlier builds of the programs."], "on r²SCAN": ["Aligned by the mean electrostatic potential, HSE06's valence-band top lies 0.67 eV below r²SCAN's, and its conduction-band bottom 0.05 eV above r²SCAN's, whose gap is 2.99 eV with the supercell's settings. Unless it is said below, a deep level stays put while those edges move, so its depth changes by that edge's shift.", "With r²SCAN, VASP also relaxed the states that are stable or nearly so in a larger supercell, of 144 atoms whose images lie 12.4 Å apart, and corrected them likewise. That changed their energies by −0.03 eV at +2, −0.01 eV at +1, −0.01 eV at 0 and +0.03 eV at −1. The results include those changes, while the structures and the relaxation that follows a capture are the first cell's. Any other charge takes the change of the nearest one that was repeated. Counting from the valence-band top, the first cell alone gave (+2/+1) at 2.50 eV; (+1/0) at 2.88 eV.", "No negative state was found to be stable in the gap (though the crossing (0/−1) lies only 0.10 eV inside the conduction band).", "At a charge of +2, it has 4 N at 1.90 to 2.02 Å, where Al had 4 N at 1.86 to 2.00 Å. At a charge of +1, with one unpaired electron and 76% of the atoms' spin on one Nb, it has 4 N at 2.01 to 2.13 Å, where Al had 4 N at 1.86 to 2.00 Å. At a charge of 0, with two unpaired electrons and 77% of the atoms' spin on one Nb, it has 4 N at 2.07 to 2.16 Å, where Al had 4 N at 1.86 to 2.00 Å, and lies 0.3 Å off the site.", "These energies put the crystal 276 meV per atom above its competing phases of other formulas, so it is taken as level with them, which narrows the chemical potentials' range or fixes them.", "Of that relaxation, 0.22 eV is the correction for the cell's size, mostly for the ions' polarisation beyond it. The motion and its forces are only those within the cell. By the forces that set off that motion, the phonons' mean energy is 75 meV, and so the Huang–Rhys factor is 11. That makes the band 0.57 eV wide at half its height in the cold, and 0.61 eV at 300 K. The two states' parabolas cross 0.94 eV up, which is the classical barrier to capture without light. Any error in HSE06's gap passes into these energies. Stiff modes rule the phonons' mean energy, so the Huang–Rhys factor is a lower bound. This isn't the light of a transition within Nb's own d or f shells, which wasn't calculated. The hole is taken from its band's edge, though by this method it first traps itself in this crystal, by perhaps 0.18 eV, which would lower the zero-phonon line by as much. In our tests of an earlier version of this method in GaN, emission peaks were 0.15 to 0.9 eV too low, or 4 to 26% of its gap.", "Where Nb has a partly filled d or f shell, its levels are less sure, since r²SCAN misplaces such a shell.", "With the Fermi level at the valence-band top, the formation energy is 13.87 eV at a charge of −3 and 18.38 eV at −4. By these runs those charges are never stable, and in a larger cell the defect may not keep them.", "N₂ is taken as no richer than at 1000 K and 1 bar, and all else is at 0 K. With the Fermi level less than 1.88 eV above the valence-band top its energy is below zero, so it would form until it had pushed the Fermi level back. No growth is in equilibrium with so unstable a crystal. ", "HSE06 often makes so wide a gap too narrow, by a few tenths of an eV or, in the widest, by over 2 eV, so levels may lie further from one edge or both than is given, and one just inside the true gap may be missed. The edges' error also passes into the formation energies of charged states, and of those with a shallow or localised carrier.", "The chemical potentials rest on energies at 0 K in r²SCAN, by our DFT code, of the elements, the host and any competing phases, each relaxed within its symmetry and searched for lower magnetic states in small cells. Those phases were picked from lists of known and predicted crystals by earlier calculations and learned potentials' estimates, so one may have been missed. Unmeasured cells that seem to be only the host with a little of the guest weren't counted.", "The formation energy depends only on the difference between the two chemical potentials, and other pairs may give the same.", "The potentials depend on a compound of which our lists have no measured structure. If it isn't really so stable, the defect would usually cost less."], "on HSE06": ["Our DFT code then relaxed the perfect cell and eight of the defect's structures in HSE06, on the same lattice. The perfect cell's atoms moved by up to 0.01 Å, which gained 0.02 eV, and the defect's structures were given the same moves beforehand. The valence-band top and the gap of 3.73 eV are HSE06's by our DFT code for the crystal's own cell, whose atoms were relaxed likewise, but on a k-mesh and with its symmetry kept. That widened the gap by 0.02 eV.", "At each structure's end our DFT code searched for a lower electronic state, with the net spin free. The atoms were held in that search, so it can miss a state that is lower only once they have moved. For the states that count it found none more than 0.03 eV lower.", "With r²SCAN, VASP also relaxed the states that are stable or nearly so in a larger supercell, of 144 atoms whose images lie 12.4 Å apart, and corrected them likewise. That changed their energies by −0.03 eV at +2, −0.01 eV at +1, −0.01 eV at 0 and +0.03 eV at −1. HSE06 wasn't run in that cell, and its energies at those charges are given the same changes. Any other charge takes the change of the nearest one that was repeated.", "As the Fermi level rises through the gap, the defect's charge goes from +2 to +1, then 0. (+2/+1) lies 2.43 eV above the valence-band top and 1.30 eV below the conduction-band bottom. (+1/0) lies 2.87 eV above the valence-band top and 0.86 eV below the conduction-band bottom. No negative state was found to be stable in the gap (though the crossing (0/−1) lies only 0.08 eV inside the conduction band).", "At a charge of +2, it has 4 N at 1.89 to 2.00 Å, where Al had 4 N at 1.86 to 2.00 Å. At a charge of +1, with one unpaired electron and 64% of the atoms' spin on one Nb, it has 4 N at 1.99 to 2.11 Å, where Al had 4 N at 1.86 to 2.00 Å. At a charge of 0, with two unpaired electrons and 63% of the atoms' spin on one Nb, it has 4 N at 2.07 to 2.14 Å, where Al had 4 N at 1.86 to 2.00 Å, and lies 0.3 Å off the site.", "The defect's own relaxation in HSE06 gained 0.03 eV at +2, 0.03 eV at +1, 0.01 eV at 0, 0.01 eV at −1, 0.02 eV at −2, 0.01 eV at −3 and 0.02 eV at −4.", "At a charge of +1 the defect can capture a hole from the valence-band top, which frees 2.43 eV. The atoms then move, by 1.7 amu^½ Å in mass-weighted distance, and give 0.79 eV to phonons, so the emission peaks at 1.63 eV. Of that relaxation, 0.22 eV is the correction for the cell's size, mostly for the ions' polarisation beyond it. The motion and its forces are only those within the cell. By the forces that set off that motion, the phonons' mean energy is 77 meV, and so the Huang–Rhys factor is 10. That makes the band 0.58 eV wide at half its height in the cold, and 0.61 eV at 300 K. The two states' parabolas cross 0.84 eV up, which is the classical barrier to capture without light. Any error in HSE06's gap passes into these energies. Stiff modes rule the phonons' mean energy, so the Huang–Rhys factor is a lower bound. This isn't the light of a transition within Nb's own d or f shells, which wasn't calculated. This hybrid's light, as it's calculated here, wasn't checked against measurement.", "Where Nb has a partly filled d or f shell, its levels are less sure, since its starting structures and spins come from semilocal functionals, and a hybrid too can misplace such a shell.", "HSE06 often makes so wide a gap too narrow, by a few tenths of an eV or, in the widest, by over 2 eV, so levels may lie further from one edge or both than is given, and one just inside the true gap may be missed."], "on DD-RSH-CAM": ["Our DFT code then relaxed the perfect cell and nine of the defect's structures in DD-RSH-CAM, on the same lattice. The perfect cell's atoms moved by up to 0.01 Å, which gained 0.03 eV, and the defect's structures were given the same moves beforehand. The valence-band top and the gap of 4.26 eV are DD-RSH-CAM's by our DFT code for the crystal's own cell, whose atoms were relaxed likewise, but on a k-mesh and with its symmetry kept. That widened the gap by 0.04 eV. DD-RSH-CAM's share of exact exchange falls from 100% at short range to 20% at long range, which is the inverse of the crystal's electronic permittivity, and is half way between at 0.3 Å.", "At each structure's end our DFT code searched for a lower electronic state, with the net spin free. The atoms were held in that search, so it can miss a state that is lower only once they have moved. For the states that count it found none more than 0.03 eV lower.", "With r²SCAN, VASP also relaxed the states that are stable or nearly so in a larger supercell, of 144 atoms whose images lie 12.4 Å apart, and corrected them likewise. That changed their energies by −0.03 eV at +2, −0.01 eV at +1, −0.01 eV at 0 and +0.03 eV at −1. DD-RSH-CAM wasn't run in that cell, and its energies at those charges are given the same changes. Any other charge takes the change of the nearest one that was repeated.", "As the Fermi level rises through the gap, the defect's charge goes from +2 to +1, then 0. (+2/+1) lies 2.85 eV above the valence-band top and 1.41 eV below the conduction-band bottom. (+1/0) lies 3.30 eV above the valence-band top and 0.96 eV below the conduction-band bottom. No negative state was found to be stable in the gap (though the crossing (0/−1) lies only 0.05 eV inside the conduction band).", "That puts (+2/+1) 1.19 eV and (+1/0) 0.82 eV below HSE06's conduction-band bottom.", "At a charge of +2, it has 4 N at 1.88 to 2.00 Å, where Al had 4 N at 1.86 to 2.00 Å. At a charge of +1, with one unpaired electron and 66% of the atoms' spin on one Nb, it has 4 N at 2.00 to 2.11 Å, where Al had 4 N at 1.86 to 2.00 Å. At a charge of 0, with two unpaired electrons and 66% of the atoms' spin on one Nb, it has 4 N at 2.09 to 2.15 Å, where Al had 4 N at 1.86 to 2.00 Å, and lies 0.3 Å off the site.", "The defect's own relaxation in DD-RSH-CAM gained 0.05 eV at +2, 0.03 eV at +1, 0.01 eV at 0, 0.02 eV at −1, 0.03 eV at −2, 0.03 eV at −3 and 0.03 eV at −4.", "At a charge of +1 the defect can capture a hole from the valence-band top, which frees 2.85 eV. The atoms then move, by 1.8 amu^½ Å in mass-weighted distance, and give 0.85 eV to phonons, so the emission peaks at 2.00 eV. Of that relaxation, 0.23 eV is the correction for the cell's size, mostly for the ions' polarisation beyond it. The motion and its forces are only those within the cell. By the forces that set off that motion, the phonons' mean energy is 78 meV, and so the Huang–Rhys factor is 11. That makes the band 0.61 eV wide at half its height in the cold, and 0.64 eV at 300 K. The two states' parabolas cross 1.2 eV up, which is the classical barrier to capture without light. Any error in DD-RSH-CAM's gap passes into these energies. Stiff modes rule the phonons' mean energy, so the Huang–Rhys factor is a lower bound. This isn't the light of a transition within Nb's own d or f shells, which wasn't calculated. This hybrid's light, as it's calculated here, wasn't checked against measurement.", "Where Nb has a partly filled d or f shell, its levels are less sure, since its starting structures and spins come from semilocal functionals, and a hybrid too can misplace such a shell."]}, "run_times": ["HSE06 single point, with a search for lower states, in our DFT code, 2 runs (72 atoms): 147 to 175 s each on 8 vCPUs (AMD EPYC, Intel Xeon).", "HSE06 relaxation, with a search for lower states, in our DFT code, 9 runs (72 atoms): 117 to 1,618 s each on 8 vCPUs (AMD EPYC, Intel Xeon).", "HSE06 band edges of the host in our DFT code (8 atoms): 15 s on 16 vCPUs (AMD EPYC).", "HSE06 relaxation of the host's own cell in our DFT code (8 atoms): 34 s on 8 vCPUs (AMD EPYC).", "HSE06 band edges of the host in our DFT code (8 atoms): 35 s on 8 vCPUs (Intel Xeon).", "DD-RSH-CAM single point, with a search for lower states, in our DFT code, 2 runs (72 atoms): 126 to 261 s each on 8 vCPUs (AMD EPYC).", "DD-RSH-CAM relaxation, with a search for lower states, in our DFT code, 10 runs (72 atoms): 179 to 4,192 s each on 8 vCPUs (AMD EPYC, Intel Xeon).", "DD-RSH-CAM band edges of the host in our DFT code (8 atoms): 25 s on 16 vCPUs (AMD EPYC).", "DD-RSH-CAM relaxation of the host's own cell in our DFT code (8 atoms): 42 s on 8 vCPUs (AMD EPYC).", "DD-RSH-CAM band edges of the host in our DFT code (8 atoms): 39 s on 8 vCPUs (AMD EPYC).", "HSE06 single point of a reference in our DFT code, 2 runs (1 atoms): 12 to 21 s each on 8 vCPUs (AMD EPYC).", "r²SCAN single point, with a search for lower states, in our DFT code, 4 runs (72 atoms): 29 to 82 s each on 8 vCPUs (AMD EPYC, Intel Xeon).", "r²SCAN single point of a reference in our DFT code, 2 runs (1 atoms): 3 to 9 s each on 8 vCPUs (AMD EPYC, Intel Xeon).", "G₀W₀ of the host in our DFT code (8 atoms): 34 s on 16 vCPUs (Intel Xeon).", "G₀W₀ of a doped supercell in our DFT code (72 atoms): 129 s on 16 vCPUs (Intel Xeon)."]}